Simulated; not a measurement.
{"formula": "Dy3CuSiSe7", "space_group": "P6_3", "property": "piezoelectric response", "method": {"name": "r²SCAN, from the Berry phases and stresses of strained cells, the Born charges and the vibrations at Γ, at 0 K", "program": "our DFT code", "known_error": "In our tests of r²SCAN on three crystals like wurtzite, d₃₃ was 2 to 20% from the measured one, and a soft crystal's coefficients, or those whose electrons' and atoms' parts largely cancel, can be much further off; none of those tests used our PAW files with 4f in the core."}, "notes": ["The coefficients are the independent ones of one domain, in Voigt's notation, with x along a and y in the plane of a and b. e is for a held strain, and d for a free crystal. Both change sign in the inverted crystal.", "The remaining notes are on the crystal's structure and ground state.", "Dy is calculated as trivalent, with its 4f electrons held in the core, so their moment and levels are left out. Its PAW file is pslibrary's, regenerated with an added f projector that was set by agreement with VASP.", "r²SCAN puts Cu's and Ag's filled d levels too high, so such a compound's gap is typically 0.6 to 1.1 eV too narrow, and can close."], "structure": {"cell": {"a": 10.275, "c": 6.025}, "sites": [["Dy", "6c", 0.135, 0.3566, 0], ["Cu", "2a", 0, 0, 0.4453], ["Si", "2b", "1/3", "2/3", 0.5902], ["Se", "2b", "1/3", "2/3", 0.216], ["Se", "6c", 0.101, 0.2606, 0.4628], ["Se", "6c", 0.1006, 0.5778, 0.7431]], "relaxed_in": "r²SCAN", "starting_structure": "a calculated one from the Materials Project"}, "values": {"largest_longitudinal_e_C_per_m2": 1.57, "largest_longitudinal_d_pC_per_N": 49.8, "largest_shear_d_pC_per_N": 54.3, "size_of_hydrostatic_d_pC_per_N": 13.5, "largest_longitudinal_g_mV_m_per_N": 205, "largest_thickness_coupling_k2_percent": 19.8, "largest_shear_thickness_coupling_k2_percent": 22.4, "largest_clamped_film_e31f_C_per_m2": 1.52, "largest_harvesting_figure_GPa": 12.2, "e_C_per_m2": {"e14": -0.08, "e15": -0.33, "e31": -0.38, "e33": 1.57}, "d_pC_per_N": {"d14": -2.4, "d15": -9.9, "d31": -18.1, "d33": 49.8}, "elastic_constants_GPa": {"C11": 114, "C12": 38.9, "C13": 48.0, "C33": 66.6, "C44": 33.3}}, "ground_state": {"method": "r²SCAN", "program": "our DFT code", "energy_above_hull_meV_per_atom": 0, "magnetic_order_without_4f_moments": "none"}, "notes_on_the_results": {"notes": ["The longitudinal e is largest in size along c, at +1.57 C/m². Of that, +0.13 comes from the electrons with the atoms held, and +1.44 from the atoms' shifts.", "A plate's most nearly longitudinal thickness vibration has a coupling k² of up to 19.8%, with the plate's normal along c. Along it, the static permittivity with the cell held is 17.0, and the stiffness against stretching is 67 GPa. A shear thickness vibration's k² is up to 22.4%, with the normal along any direction 32° from c. Its motion is along (x, y, z) = (0.74, −0.03, −0.67) if the normal lies between x and z, with an e of 0.93 C/m² in size and a stiffness at zero field of 20.2 GPa. The static permittivity along that normal is 16.7.", "In a film that its substrate holds in the plane, the transverse coefficient e₃₁,f, which is the charge on its faces for a stretch in the plane, is up to 1.52 C/m² in size, with the film's normal along c. With that normal, e₃₁,f is −1.52 C/m² for any stretch in the plane. Of the −1.52, −0.13 comes from the electrons with the atoms held, and −1.39 from the atoms' shifts. The harvesting figure e₃₁,f²/ε is up to 12.2 GPa, with the normal along c, where the film's relative permittivity is 21.2.", "In size, the largest longitudinal d is 49.8 pC/N, along c. The largest voltage coefficient g of a plate with electrodes on its faces, which is d over the free crystal's permittivity, both along its normal, is 205 mV m/N, along c. The largest shear coefficient of any cut is 54.3 pC/N in size, with the field along any direction 34° from c, and the shear in a plane that contains the field. The hydrostatic coefficient, which is the polarisation that an equal pressure on all sides gives, is 13.5 pC/N in size. For a field along the polar axis, in whichever sense gives the larger result, the least of the three principal strain coefficients is −18.1 pC/N."]}, "run_times": {"this_property": ["Our DFT code, r²SCAN DFPT Γ-point phonons, permittivity and Born charges with their ground state (24 atoms, 45 k-points, 288-point k-mesh for the field's response in a reduced basis): 33 min on 16 vCPUs (AMD EPYC).", "Our DFT code, r²SCAN single point with Berry-phase polarisation, 3 runs (24 atoms, 36 k-points): 28 to 29 s each on 4 vCPUs (AMD EPYC), summing to 86 s.", "Our DFT code, r²SCAN single point with Berry-phase polarisation, 2 runs (24 atoms, 36 k-points): 21 to 38 s each on 16 vCPUs.", "Together these used 9.1 vCPU-hours."]}}